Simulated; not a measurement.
{"property": "capture of carriers at a defect's level", "host": "orthorhombic Si₂N₂O", "formula": "Si2N2O", "space_group": "Cmc2_1", "defect": "a vacancy of Si", "symbol": "v_Si", "level": "(-1/-2)", "method": "Every value is calculated by DFT, and not measured, in our plane-wave PAW DFT code. Each is under its method's name: the screened hybrid HSE06; DD-r²SCAN, which is r²SCAN with a share of 1/ε∞ = 0.311 of unscreened exact exchange; the middle-range hybrid HISS; or plain r²SCAN, whose gap is too narrow. The cell has 160 sites, on r²SCAN's lattice, with one mean-value k-point and smooth cutoffs centred on 510 eV (HSE06 and HISS) and 540 eV (DD-r²SCAN and r²SCAN). Each charge's start came from a search of many sites, shapes and spins in r²SCAN and HSE06, on an earlier build. HSE06 relaxed those starts. To find two states that a downhill path joins, one charge's structure is then given the other charge and relaxed. Each method relaxed both states at those spins, and followed each along the line through the minima, with closed shells kept unpolarised. Lower electronic states were searched for at both minima's structures, and not at the other points. The points take a looser SCF tolerance than the default, which moved a test's energy by under 0.2 meV. Where the carrier leaves its orbital on the defect, the difference of the two curves is extended as a straight line. Levels have Kumagai and Oba's correction (Phys. Rev. B 89, 195205), and count from that method's own band edges. The ions beyond the cell are added, as a second vibration that a point charge displaces, to the relaxation energies, Huang–Rhys factors, light, barriers and cross-sections. Cross-sections follow Alkauskas, Yan and Van de Walle (Phys. Rev. B 90, 075202), on each method's anharmonic curves. All take HSE06's electron–phonon coupling with the bands within 26 meV of the edge, uncorrected for the cell's charge, and a point charge's Sommerfeld factor at HSE06's harmonic mean mass. That analysis is by our own code. There is no spin–orbit coupling, dispersion term, vibrational entropy or narrowing of the gap by vibrations.", "lab_check": {"result": "This kind missed most of the marks that were set before it was compared with measurements. Only its levels passed. The figures are HSE06's, mostly for Si, Ge and GaN, and no gate oxide or silicon nitride was checked.", "levels": "Passed in HSE06 and DD-r²SCAN, and missed in the other two. 55 of 57 were found, and missed by 0.13 eV on average (10% of the gap), and by up to 0.67. DD-r²SCAN's missed by 0.13, HISS's by 0.18 and r²SCAN's by 0.28. Differences within a host missed by 0.14 eV, which is 90% of their mean size, though those over 0.2 eV had the right sign in 93% of pairs. The only three in oxides (Ga₂O₃ and ZnO) were all about 0.4 eV too shallow (34 to 71% of their depth). HSE06's gaps of GaN and AlN are 8% too narrow, and the other hybrids' 5 to 16% too wide. Oxides' gaps may be further off.", "relaxation_energies": "Missed. 20 were too large by 0.17 eV on average (53% of the measured mean), as an offset and not a factor, and the other hybrids' were larger still. In GaN about 0.07 eV of that comes from how the measured ones are defined. Changes within a host were good to 28%, and those over 0.1 eV had the right sign in 96% of pairs. Ten phonon energies were 37% too low, largely as they leave out the ions beyond the cell.", "light": "Missed. All 16 energies were too low, by 0.45 eV on average (17%; DD-r²SCAN's missed by 12% and HISS's by 11%) and by up to 1.3 in ZnO, though changes over 0.2 eV within a host all had the right sign. Ten widths in GaN were within 11% on average, but their order was unreliable.", "cross_sections": "Missed badly. 30 of 44 got a value. The 16 that release under three times their relaxation energy were off by a median factor of 10, and by up to 10⁵. The other 14 were off by a median factor of about 6,000, and by up to 10¹⁰ or more, nearly all too low, as were all 7 at attractive centres.", "barriers": "Missed. The cross-sections' own had a value for only 11, which missed by 0.02 eV on average, or as much as their size. Of the 16 classical barriers on the curves, 8 were under 0.1 eV, and the rest were 0.12 to 2.3 eV. So a high barrier or a small cross-section here doesn't show that the real capture is slow."}, "known_error": "A random sample, of 69 levels of 25 defects, was repeated in HSE06 in a cell about twice as large, at one k-point. In gaps over 2 eV the levels moved by 0.3% of the gap on average, the relaxation energies by 1.5% of their mean and the barriers by 5% of theirs. In narrower gaps those were 1.3%, 7% and 27%, the last mostly in a few cases. Cross-sections typically moved under twofold, but at worst by over 10⁵ (in Ge). By the later, fuller set of those repeats, about one in nine distances between the minima, and one in seven Huang–Rhys factors, moved by 10% or more. Searching 26 crossings in all coordinates changed their barriers by about 20% of their mean, and lowered 5 by over 0.1 eV. In a small cell, VASP's HSE06 repeated 172 sums of the two relaxation energies to 0.3% of their mean in the wider gaps, and to 0.5% in the narrower. In one more it ended in another electronic state, and was 55% higher. A barrier that rests on an extended curve is rough. Searching 61 defects again, with three times the random moves, found a lower state at 7 of their 183 stable charges (4%).", "definitions": "Q is the mass-weighted distance along the straight line from the higher charge's minimum (x = 0) to the lower's (x = 1). A charge's relaxation energy is its energy at the other's structure above its own minimum. Its phonon energy is from the cell's curvature along Q about that minimum, and its Huang–Rhys factor counts the phonons in its relaxation. A barrier on the curves is the least classical energy at which the two states meet, with the carrier at its band's edge. Tunnelling or a crossing off the line can make a real activation energy far lower, and a repulsive centre's field adds to it. Marcus's is (released − λ)²/4λ, for the mean relaxation energy λ, where the two are within twofold. A capture is inverted if it releases more than the final charge's relaxation energy. Light's energies are vertical ones, between the level and that band's edge. They're given where they lie in the gap and both charges keep the carrier on the defect, and don't show that it glows. A width is at half height, for a Gaussian. It takes one vibration along the line for all those in the cell, and so is narrower than they would give wherever soft and stiff ones both take part. A cross-section is for direct capture by many phonons alone, into one final structure, and is the coefficient over √(3kT/m), with the density-of-states mass. It leaves out capture through excited or hydrogen-like states, other vibrations, Auger capture and light, so a real one can be far larger. The carrier is taken to be in its band, though many oxides trap holes by themselves. A host's atom between the sites, with an empty site beside it, has sometimes just swung aside by about 1 Å, with its bonds whole. A small v is a vacancy.", "notes_with_values_in_HSE06_unless_they_name_another_method": ["Some of these results are doubtful; see the notes after them."], "band_gap_eV": {"HSE06": 6.6, "DD-r²SCAN": 8.05, "HISS": 7.43, "r²SCAN": 5.63}, "level_above_valence_band_eV": {"HSE06": 2.51, "DD-r²SCAN": 3.49, "HISS": 3.1, "r²SCAN": 1.88}, "distance_between_the_minima_u½Å": {"HSE06": 1.31, "DD-r²SCAN": 1.32, "HISS": 1.28, "r²SCAN": 1.51}, "longest_move_of_an_atom_Å": {"HSE06": 0.14, "DD-r²SCAN": 0.13, "HISS": 0.13, "r²SCAN": 0.15}, "part_of_each_relaxation_energy_from_ions_beyond_the_cell_eV": 0.24, "states": [{"charge": -1, "net_spin_μB": 1, "structure_in_HSE06": "One Si lies between the sites, with 2 O at 1.66 to 1.81 Å and 3 N at 1.81 to 2.02 Å. A 4-fold site of Si is empty, 1.41 Å from the Si. A 4-fold site of Si is empty, 1.81 Å from the Si. The two empty sites are 2.94 Å apart. Of the host's other atoms, these have drawn together: N–N from 2.79 to 1.54 Å.", "relaxation_energy_eV": {"HSE06": 1.02, "DD-r²SCAN": 1.18, "HISS": 1.19, "r²SCAN": 0.73}, "phonon_energy_meV": {"HSE06": 64, "DD-r²SCAN": 66, "HISS": 68, "r²SCAN": 52}, "Huang_Rhys_factor": {"HSE06": 14.0, "DD-r²SCAN": 16.0, "HISS": 16.0, "r²SCAN": 11.0}}, {"charge": -2, "net_spin_μB": 0, "structure_in_HSE06": "One Si lies between the sites, with 2 O at 1.67 to 1.77 Å and 3 N at 1.81 to 2.10 Å. A 4-fold site of Si is empty, 1.44 Å from the Si. A 4-fold site of Si is empty, 1.78 Å from the Si. The two empty sites are 2.94 Å apart. Of the host's other atoms, these have drawn together: N–N from 2.79 to 1.55 Å.", "relaxation_energy_eV": {"HSE06": 1.17, "DD-r²SCAN": 1.23, "HISS": 1.24, "r²SCAN": 1.1}, "phonon_energy_meV": {"HSE06": 69, "DD-r²SCAN": 71, "HISS": 74, "r²SCAN": 58}, "Huang_Rhys_factor": {"HSE06": 15.0, "DD-r²SCAN": 16.0, "HISS": 15.0, "r²SCAN": 17.0}}], "electron_capture": {"reaction": "v_Si(-1) + e⁻ → v_Si(-2)", "centre": "repulsive", "energy_released_eV": {"HSE06": 4.09, "DD-r²SCAN": 4.55, "HISS": 4.33, "r²SCAN": 3.75}, "Marcus's_barrier_eV": {"HSE06": 2.05, "DD-r²SCAN": 2.33, "HISS": 2.0, "r²SCAN": 2.19}, "emitted_light_eV": {"HSE06": 2.92, "DD-r²SCAN": 3.32, "HISS": 3.09, "r²SCAN": 2.65}, "its_width_at_0_K_eV": {"HSE06": 0.72, "DD-r²SCAN": 0.74, "HISS": 0.75, "r²SCAN": 0.67}, "absorbed_light_that_frees_the_carrier_eV": {"HSE06": 5.11, "DD-r²SCAN": 5.73, "HISS": 5.52, "r²SCAN": 4.48}, "doubts_on_the_cross_section": "In HSE06 the capture releases over three times its relaxation energy, where one vibration gives far too little, and other routes usually take over.", "direct_multiphonon_cross_section_at_300_K_cm²": {"HSE06": "under 1e-24", "DD-r²SCAN": "under 1e-24", "HISS": "under 1e-24", "r²SCAN": "under 1e-24"}, "in_HSE06": {"coupling_eV_per_u½Å": 0.011, "coupling_taken_at": "v_Si(-1)", "Sommerfeld_factor_at_300_K": 0.00042}}, "hole_capture": {"reaction": "v_Si(-2) + h⁺ → v_Si(-1)", "centre": "attractive", "energy_released_eV": {"HSE06": 2.51, "DD-r²SCAN": 3.49, "HISS": 3.1, "r²SCAN": 1.88}, "barrier_rests_on_an_extended_curve_in": "HSE06, DD-r²SCAN and HISS", "barrier_on_the_curves_eV": {"r²SCAN": "not found, as the level stops moving"}, "Marcus's_barrier_eV": {"HSE06": 0.46, "DD-r²SCAN": 1.09, "HISS": 0.73, "r²SCAN": 0.25}, "emitted_light_eV": {"HSE06": 1.49, "DD-r²SCAN": 2.31, "HISS": 1.91, "r²SCAN": 1.15}, "its_width_at_0_K_eV": {"DD-r²SCAN": 0.72, "HISS": 0.73, "r²SCAN": 0.48}, "absorbed_light_that_frees_the_carrier_eV": {"HSE06": 3.68, "DD-r²SCAN": 4.72, "HISS": 4.34, "r²SCAN": 2.98}, "doubts_on_the_cross_section": "An attractive centre often captures much faster through its hydrogen-like states.", "direct_multiphonon_cross_section_at_300_K_cm²": {"HSE06": 1.2e-16, "DD-r²SCAN": 1.5e-20, "HISS": 2.1e-18}, "its_range_among_the_hybrids_in_decades": 3.9, "in_HSE06": {"coupling_eV_per_u½Å": 0.022, "coupling_taken_at": "v_Si(-1)", "Sommerfeld_factor_at_300_K": 82.0, "coefficient_at_300_K_cm³_per_s": 9.4e-10, "cross_section_cm²": {"150 K": 1.7e-16, "450 K": 1.6e-16}, "its_activation_energy_near_300_K_eV": 0.01}}, "agreement_between_methods": {"the_level_lies": {"in the gap's lower half": "HSE06, DD-r²SCAN, HISS and r²SCAN"}, "the_lower_barrier_on_the_curves_is": {"the hole's": "HSE06, DD-r²SCAN and HISS"}, "the_electron's_capture_is": {"inverted": "HSE06, DD-r²SCAN, HISS and r²SCAN"}, "the_hole's_capture_is": {"inverted": "HSE06, DD-r²SCAN, HISS and r²SCAN"}, "range_of_λ_among_the_hybrids_as_percent_of_its_mean": 10}, "atoms_in_HSE06": {"orbital_that_takes_the_carrier": "By Löwdin's projections at x = 0.5 and one k-point, which can make like atoms differ, it has 76% on N5 (mostly p), and 1% on the half of the atoms that is furthest from the defect.", "bonds_and_near_distances_that_change_most_Å_from_-1_to_-2": ["Si3–N5 1.712 → 1.622", "Si2–N5 1.709 → 1.620", "N3–Si1 2.021 → 2.096", "Si2–N6 1.710 → 1.751", "N7–Si3 1.740 → 1.780", "Si1–O1 1.806 → 1.767", "O2–N3 2.678 → 2.703"], "shortest_distances_between_a_vacancy's_neighbours_Å": ["N–N 1.54 → 1.55 (2.79 in the perfect crystal)", "O–N 2.50 → 2.51 (2.72 in the perfect crystal)", "N–N 2.61 → 2.62 (2.81 in the perfect crystal)", "O–N 2.69 → 2.69 (2.72 in the perfect crystal)", "O–N 2.68 → 2.70 (2.71 in the perfect crystal)", "N–O 2.84 → 2.84 (2.77 in the perfect crystal)"], "columns": "atom | place at x = 0, in Å from the defect's middle | move to x = 1, in Å | moments at x = 0 and 1, in μB | Bader charges likewise", "nearest_atoms": ["Si1 | 0.27 -0.36 0.07 | 0.02 0.04 0.02 | 0.00 0.00 | 3.22 3.22", "N1 | -0.56 0.49 -1.30 | 0.01 0.01 0.01 | 0.00 0.00 | -1.52 -1.52", "N2 | -0.58 -0.21 -2.67 | 0.00 0.00 0.01 | 0.00 0.00 | -1.61 -1.62", "O2 | 1.55 -1.07 -0.70 | 0.00 0.00 0.00 | 0.00 0.00 | -1.68 -1.68", "N3 | -0.96 -1.91 -0.35 | -0.03 -0.01 -0.02 | 0.00 0.00 | -2.34 -2.33", "N4 | -0.41 -0.70 1.75 | 0.02 -0.02 -0.01 | 0.00 0.00 | -2.35 -2.35", "N5 | -1.32 2.22 1.92 | 0.06 0.01 0.00 | 0.74 0.00 | -1.64 -2.32", "Si2 | -1.47 2.10 3.62 | 0.00 0.01 -0.10 | 0.06 0.00 | 3.23 3.22", "Si3 | -1.44 3.73 1.12 | -0.01 -0.07 0.05 | 0.05 0.00 | 3.22 3.21", "N6 | -0.53 0.84 4.29 | -0.02 -0.01 0.00 | 0.01 0.00 | -2.38 -2.39", "N7 | -0.51 4.96 1.92 | -0.01 0.01 0.00 | 0.01 0.00 | -2.38 -2.39", "O3 | -3.05 1.79 3.87 | 0.01 0.00 0.11 | 0.03 0.00 | -1.68 -1.70", "O4 | -3.02 4.08 1.32 | 0.00 0.12 -0.07 | 0.04 0.00 | -1.67 -1.70"]}, "curves_in_HSE06": {"columns": "x | Q in u½Å | the cell's energy in eV above its own minimum, of v_Si(-1) | of v_Si(-2). Brackets mark a point that the curve leaves out, as one charge's electrons are changing their state there or before it, and a dash one that wasn't obtained.", "points": ["-1.33 | -1.74 | 1.393 | 4.583", "-0.86 | -1.12 | 0.593 | 3.017", "-0.41 | -0.53 | 0.136 | 1.784", "0.00 | 0.00 | 0.000 | 0.924", "0.25 | 0.33 | 0.052 | 0.528", "0.50 | 0.65 | 0.211 | 0.239", "0.75 | 0.98 | 0.476 | 0.061", "1.00 | 1.31 | (0.779) | 0.000", "1.38 | 1.81 | (1.113) | 0.146", "1.77 | 2.32 | – | 0.607", "2.16 | 2.83 | – | 1.406", "2.57 | 3.36 | – | 2.605"]}, "host_crystal": {"primitive_cell_Å": ["0.0000 0.0000 4.8559", "4.4423 2.7505 0.0000", "-4.4423 2.7505 0.0000"], "supercell_matrix": [[-2, 2, 1], [-2, -2, -1], [0, -2, 1]], "nearest_image_Å": 13.5, "means_over_directions_in_r²SCAN": {"optical_permittivity": 3.21, "static_permittivity": 5.98, "mean_longitudinal_optical_phonon_meV": 130}, "masses_of_one_band_and_valley_in_HSE06": {"electron": {"density_of_states": 0.46, "harmonic_mean": 0.46}, "hole": {"density_of_states": 2.3, "harmonic_mean": 2.3}}}, "notes_on_the_results": {"notes_with_values_in_HSE06_unless_they_name_another_method": ["v_Si(-1) is never the lowest charge (a negative U), by at least 0.25 eV: 0 and -2 are equal at 2.61 eV from the valence band's edge.", "This v_Si(-2) lies 0.15 eV above the lowest that was found at that charge, and so is metastable. The level between the two charges' lowest states is at 2.36 eV from the valence band's edge.", "In HSE06 the carrier changes its orbital on the defect between the minima. The curves keep to one orbital, so barriers beyond that change are less sure.", "In r²SCAN the level stops moving along the line before it reaches the valence band. An excited state, which an extended curve may follow, or other motions could still take it there, so this doesn't show that holes are captured slowly.", "In r²SCAN the carrier moves to other atoms on the way to the valence band, and the curves follow it. Its first orbital might still reach the band."]}, "run_times": ["HSE06 relaxation and search for lower electronic states in our DFT code, 4 runs (159 atoms): 16 to 35 s each on one H100.", "HSE06 in our DFT code: both charges' relaxations, the points of both curves, and the searches for lower electronic states (159 atoms): 136 s on one H100.", "HSE06 relaxation of the perfect supercell, and band edges in the primitive cell, in our DFT code (160 atoms): 15 s on one H200.", "HSE06 electron–phonon couplings with the band edges in our DFT code (159 atoms): 116 s on one H100.", "DD-r²SCAN in our DFT code: both charges' relaxations, the points of both curves, and the searches for lower electronic states (159 atoms): 232 s on one H100.", "DD-r²SCAN relaxation of the perfect supercell, and band edges in the primitive cell, in our DFT code (160 atoms): 26 s on one H200.", "HISS in our DFT code: both charges' relaxations, the points of both curves, and the searches for lower electronic states (159 atoms): 198 s on one H100.", "HISS relaxation of the perfect supercell, and band edges in the primitive cell, in our DFT code (160 atoms): 36 s on one H200.", "r²SCAN in our DFT code: both charges' relaxations, the points of both curves, and the searches for lower electronic states (159 atoms): 905 s on 32 vCPUs (AMD EPYC 9755).", "r²SCAN relaxation of the perfect supercell, and band edges in the primitive cell, in our DFT code (160 atoms): 18 s on 32 vCPUs (AMD EPYC)."]}